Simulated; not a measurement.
{"formula": "Ti5Ga2P2", "space_group": "Cmce", "property": "electric field gradients and quadrupole couplings", "method": {"name": "r²SCAN", "program": "dft", "known_error": "In our tests on 74 crystals, 83 quadrupole couplings of various elements lay typically 10% from the measured ones, and within 25% four times in five, though small ones can be far off."}, "notes": ["The gradients are for atoms at rest. Vzz is the tensor's principal value of largest size. A coupling is the size of eQVzz/h, for the isotope's tabulated quadrupole moment Q (Stone, IAEA, INDC(NDS)-0833, 2021). A site's number counts its element's sites in the structure's order."], "caution": "Some of these results are doubtful; see the notes after them.", "structure": {"cell": {"a": 12.77, "b": 6.658, "c": 6.54}, "sites": [["Ti", "4a", 0, 0, 0], ["Ti", "16g", 0.124, 0.1679, 0.3337], ["Ga", "8d", 0.2131, 0, 0], ["P", "8f", 0, 0.1324, 0.6342]], "relaxed_in": "r²SCAN", "starting_structure": "a calculated one from the Alexandria database"}, "values": {"sites": {"Ti1": {"Vzz_1e21_V_per_m2": -1.92, "asymmetry": 0.37, "isotope": "49Ti", "quadrupole_coupling_size_MHz": 11.5, "highest_NQR_line_MHz": 2.43}, "Ti2": {"Vzz_1e21_V_per_m2": 2.9, "asymmetry": 0.72, "isotope": "49Ti", "quadrupole_coupling_size_MHz": 17.3, "highest_NQR_line_MHz": 3.51}, "Ga": {"Vzz_1e21_V_per_m2": 9.07, "asymmetry": 0.32, "Vzz_axis": "at 88° to its shortest bond (to Ti)", "isotope": "69Ga", "quadrupole_coupling_size_MHz": 37.5, "highest_NQR_line_MHz": 19.1}, "P": {"Vzz_1e21_V_per_m2": 3.16, "asymmetry": 0.28}}}, "ground_state": {"method": "r²SCAN", "program": "dft", "energy_above_hull_meV_per_atom": 88, "magnetic_order": "none"}, "notes_on_the_results": {"notes": ["By Löwdin's projections, Ga's p orbital along the axis of Vzz holds 0.75 electrons, and the two across it 0.94 each on average. These counts move charge from anions to cations, so they compare only between sites with like neighbours, and to about 0.03 electron. In our tests an imbalance of under 0.2 electron followed the gradient poorly.", "At Ti1, Ti2 and P, a coarser mesh of k-points may change the gradient by up to a quarter, or by 0.04 × 10²¹ V/m² where it is small."]}, "run_times": {"this_property": ["r²SCAN single point with electric field gradients, 2 runs (18 atoms): 17 s (320 k-points) and 24 s (720 k-points) on 16 vCPUs (Intel Xeon).", "r²SCAN single point (18 atoms, 320 k-points): 35 s on 16 vCPUs (Intel Xeon).", "Together these used 20 vCPU-minutes."]}}